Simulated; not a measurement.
{"formula": "Ba6Au3F", "space_group": "Cmc2_1", "property": "Bader charges", "method": {"name": "r²SCAN, with Bader's analysis of the density", "program": "our DFT code", "known_error": "In our tests on over 100 crystals, our DFT code's and VASP's mean charges of an element differed by 0.01 e in the median, and by about 0.3 e at most, in perchlorates, where our DFT code's match a calculation with all the electrons."}, "notes": ["Sites are numbered by element in the order of the structure's list, and are given only where an element's atoms differ by 0.05 e or more.", "A Bader charge is not an oxidation state: in a salt it's usually smaller, and in an alloy it also counts how the atoms share the space.", "Our own script averages the atoms' charges, and gives any maximum of the density on a bond between two like atoms of a non-metal or metalloid to those atoms.", "Electrons between the atoms, as in an electride, count as an atom's unless the density has a maximum there.", "The values leave out spin–orbit coupling."], "values": {"mean_charges_e": {"Ba": 1.08, "Au": -1.85, "F": -0.92}, "charges_of_unlike_sites_e": {"Ba1": 1.18, "Ba2": 1.08, "Ba3": 1.11, "Ba4": 1.0}, "mean_basin_volumes_Å3": {"Ba": 36.7, "Au": 53.3, "F": 17.2}}, "structure": {"cell": {"a": 12.788, "b": 16.067, "c": 7.732}, "sites": [["Ba", "4a", 0, 0.0452, 0], ["Ba", "4a", 0, 0.2206, 0.4473], ["Ba", "8b", 0.1609, 0.2728, 0.9417], ["Ba", "8b", 0.1671, 0.4739, 0.4457], ["Au", "4a", 0, 0.3933, 0.7256], ["Au", "8b", 0.1691, 0.1062, 0.664], ["F", "4a", 0, 0.2029, 0.0991]], "relaxed_in": "r²SCAN", "starting_structure": "a calculated one from the Alexandria database"}, "ground_state": {"method": "r²SCAN", "program": "our DFT code", "energy_above_hull_meV_per_atom": 33, "magnetic_order": "none"}, "run_times": {"this_property": ["Our DFT code, r²SCAN single point with Bader charges (20 atoms, 120 k-points): 44 s on 16 vCPUs (Intel Xeon)."]}}